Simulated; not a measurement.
{"formula": "Cs4Mg3H10", "space_group": "Cmce", "property": "point defect", "of": {"defect": "interstitial Cu"}, "method": {"name": "HSE06 supercell at one k-point, with the atoms held where r²SCAN left them after a search in PBEsol, and corrected for its size", "program": "VASP 6.6.1, with our DFT code for the band gap and the permittivities, and pydefect 0.10.1 for the correction", "known_error": "Twelve levels of V to Ni in five semiconductors, none an oxide or halide, lay 0.2 eV too near the valence band on average and up to 0.75."}, "notes": ["Charges from +3 to −1 were calculated, in a supercell of 102 atoms whose images lie 11.9 Å apart. There, at one mean-value k-point, away from Γ, VASP relaxed twelve defect structures with PBEsol, and then, with r²SCAN, the best at each charge that the defect held. A relaxation stops, often at its first step in the second functional, once it is predicted to gain under 4 meV more in the first or 8 meV in the second, and that gain is counted. One that runs out of steps may have up to 50 meV left. The size correction (after Kumagai and Oba) uses a static permittivity of 7.1 to 9.8 by axis.", "VASP then ran HSE06 on five of the defect's structures and on the perfect cell, with the atoms held. Those are the states that were stable in r²SCAN or might become so, with any other spin that lay lowest in PBEsol but that neither of the two could hold, and the hybrid hasn't tested any other charge. The valence-band top is the perfect cell's highest level, moved by r²SCAN's step from its k-point to the true top, and the gap of 4.3 eV is HSE06's by our DFT code.", "Where Cu has a partly filled d or f shell, its levels are less sure, since its structures and spins come from semilocal functionals, and a hybrid too can misplace such a shell.", "No charge more positive than +3 was calculated, though it may reach one, so a level may be missing. Each charge's spin was chosen at a k-point that splits degenerate levels, and in PBEsol unless another came close there, so a higher one may be the true one. Only its likeliest places were calculated, so a lower one may have been missed. Only the nearest neighbours are listed, so longer bonds may be left out.", "The remaining notes are on the crystal's structure and ground state.", "The measured crystal that matches it was made under high pressure, and may be only metastable at normal pressure.", "The gap in r²SCAN is typically 20 to 30% too narrow, by our tests."], "caution": "Some of these results are doubtful; see the notes after them.", "values": {"host_band_gap_eV": 4.27, "stable_charges": [3, 2, 1, 0, -1], "further_charges_may_be_stable": true, "transition_levels": [{"charges": "+3/+2", "above_valence_band_eV": 0.8, "below_conduction_band_eV": 3.47}, {"charges": "+2/+1", "above_valence_band_eV": 0.99, "below_conduction_band_eV": 3.28}, {"charges": "+1/0", "above_valence_band_eV": 3.17, "below_conduction_band_eV": 1.1}, {"charges": "0/-1", "above_valence_band_eV": 3.54, "below_conduction_band_eV": 0.72}]}, "structure": {"cell": {"a": 6.236, "b": 14.729, "c": 13.708}, "sites": [["Cs", "8f", 0, 0.0464, 0.3609], ["Cs", "8f", 0, 0.2459, 0.1056], ["Mg", "4a", 0, 0, 0], ["Mg", "8f", 0, 0.1168, 0.8441], ["H", "8e", 0.25, 0.3918, 0.25], ["H", "8f", 0, 0.0235, 0.1416], ["H", "8f", 0, 0.2553, 0.3535], ["H", "16g", 0.2056, 0.0945, 0.9603]], "relaxed_in": "r²SCAN", "starting_structure": "a measured one, of the deuterated compound, from the Crystallography Open Database"}, "ground_state": {"method": "r²SCAN", "program": "our DFT code", "energy_above_hull_meV_per_atom": 0, "magnetic_order": "none"}, "notes_on_the_results": {"notes": ["As the Fermi level rises through the gap, the defect's charge goes from +3 to +2, then +1, then 0, then −1. (+3/+2) lies 0.80 eV above the valence-band top and 3.47 eV below the conduction-band bottom. (+2/+1) lies 0.99 eV above the valence-band top and 3.28 eV below the conduction-band bottom. (+1/0) lies 3.17 eV above the valence-band top and 1.10 eV below the conduction-band bottom. (0/−1) lies 3.54 eV above the valence-band top and 0.72 eV below the conduction-band bottom.", "Counting from the valence-band top, the study from r²SCAN's energies, in the same gap, has (+3/+2) at 0.69 eV; (+2/+1) at 1.15 eV; (+1/0) at 3.14 eV; (0/−1) at 3.55 eV.", "At a charge of +1, it has 3 H at 1.65 Å, and one H atom has moved 0.7 Å towards it. At a charge of 0, with one unpaired electron and 54% of the atoms' spin on one Cu, it has 2 H at 1.60 Å. At a charge of +2, with one unpaired electron and 59% of the atoms' spin on one Cu, it has 4 H at 1.57 to 1.64 Å, and one H atom has moved 2.7 Å towards it. At a charge of −1, it has 2 H at 1.67 Å, and one H atom has moved 1.2 Å away from it. At a charge of +3, it has 4 H at 1.53 to 1.59 Å, and one H atom has moved 3.3 Å towards it.", "The charge +2 is stable by only 0.09 eV, which is within this method's error, so it may not be stable at all. HSE06 often makes so wide a gap too narrow, by a few tenths of an eV or, in the widest, by over 2 eV, so levels may lie further from one edge or both than is given, and one just inside the true gap may be missed."]}, "run_times": {"this_property": ["Our DFT code, r²SCAN single point (34 atoms, 16 k-points): 19 s on 4 vCPUs (Intel Xeon).", "Our DFT code, HSE06 single point with band energies (34 atoms, 12 k-points, bands at 2 k-points): 2.5 min on 16 vCPUs (AMD EPYC).", "Our DFT code, r²SCAN single point with band energies (34 atoms, 40 k-points, bands at 4 k-points): 7 s on 16 vCPUs (AMD EPYC).", "Our DFT code, r²SCAN DFPT Γ-point phonons, permittivity and Born charges with their ground state (34 atoms, 16 k-points, further k-points of its own for the field's response): 74 s on 16 vCPUs (AMD EPYC).", "pydefect, finite-size charge corrections, 18 runs: 1 to 3 s each on 4 vCPUs, summing to 39 s.", "Its runs, timed or not, include those on the perfect crystal, and the semilocal search for the defect's structures."]}}